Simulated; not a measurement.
{"property": "binding energies and charge levels of a defect pair", "host": "β-Si₃N₄", "formula": "Si3N4", "space_group": "P6_3/m", "defect": "Al on a site of Si next to Si on a site of N", "symbol": "Al_Si–Si_N", "method": "The defects' values and the gaps are calculated by DFT, and not measured. The main ones are the hybrid HSE06's, with PBE0's and r²SCAN's beside them where those were obtained. The program is the DFT code, a plane-wave PAW code, at 420 eV, with one mean-value k-point in each supercell. In every functional the cell is held at r²SCAN's lattice, and the host's sites and the distances between them are r²SCAN's. At each charge r²SCAN relaxed many starts in the small cell (sites, bonds made or broken, spins and random moves), and the best of those in the main cell. HSE06 then relaxed the best few at the charges that might be stable, with further starts where a carrier might settle on one atom. PBE0, whose gap is wider, relaxed HSE06's lowest states again. Charged cells have Kumagai and Oba's correction (Phys. Rev. B 89, 195205), by our own code, with the static permittivity. Band edges are the perfect crystal's in the same functional, a hybrid's from a coarse mesh plus r²SCAN's change to a fine one, and they aren't shifted to the measured gap. As a check of the size, r²SCAN's lowest structures were relaxed again in the large cell. There is no spin–orbit coupling, dispersion term or vibrational energy. Each run's spin is collinear and fixed. Open shells with no net spin were tried only on dangling bonds in a covalent crystal, or where some moments had turned over by themselves. Holes on separate anions were mostly tried only with parallel spins, so their net spin is undecided.", "known_error": "Against 60 measured levels of pairs, most of them in Si and none a deep one in an oxide, this method's HSE06 missed by 0.09 eV on average and by at most 0.42, so close levels or spins may be in the wrong order, and 14 of the 60 came out metastable or at or beyond a band's edge. Against 18 measured binding energies HSE06 missed by 0.21 eV on average and by at most 0.74, nearly always binding too strongly. Other functionals' values weren't checked against measurements. Levels in wide-gap oxides and nitrides are probably less sure, since they move with the share of exact exchange. The large cell moved about 95% of r²SCAN's levels and bindings by 0.09 eV or less, though it tends to move a layered host's further. Searching 61 defects again, with three times the random moves, found a lower state in HSE06 for 5 of them, by 0.2 to 0.5 eV, and at 7 of 183 stable charges.", "definitions": "The two parts are nearest neighbours of their kinds of site, and an interstitial lies beside its partner or on an atom beside it. A binding energy is the separate parts' energy less the pair's, so it's positive where they attract. At a fixed charge the parts share it in the cheapest way that their counted states allow, which may leave a hole (h⁺) or an electron (e⁻) to the crystal. At a given Fermi level each has its own stable charge, and electrons come and go at that level. A neutral defect is the lowest of its neutral state and its charged ones with their carriers given to the crystal, at the band's edge or self-trapped. Each charge has the lowest sites, shape and spin that were found for it, so a level may join states on unlike sites. Levels are thermodynamic. Stable charges, structures and unlabelled values are HSE06's. A level at or just beyond an edge is of a localised state, and may lie inside the real gap, above all where HSE06's is too narrow. Another functional's values are for the same charges, from its own valence band, and may lie outside its own gap. They're left out where no such state was obtained in it, or its lowest isn't counted. A state isn't counted if a carrier has over 30% of its weight spread on the far half of the atoms, so shallow, hydrogen-like levels are missing, and such a donor or acceptor shows as charged across the gap. Nor is one in which the host breaks down at an extreme charge, by joining its anions with more holes than the parts bring or by further atoms leaving their sites, though most that have a milder charge's shape do count, as do most pairs with v_O at +2. Such states weren't searched in full. A state's energy is its cell's less the perfect cell's, with its electrons exchanged at the valence band's top and no reservoir for its atoms. Its nearest atoms are in Å from its middle. An atom's moment is the spin in its share of the cell, which can be a neighbour's dangling bond's. A small v is a vacancy.", "notes_with_values_in_HSE06_unless_they_name_another_method": ["Some of these results are doubtful; see the notes after them."], "band_gap_eV": {"HSE06": 5.78, "PBE0": 6.54, "r2SCAN": 4.99}, "binding_energies": {"at_fixed_charge": [{"reaction": "Al_Si(0) + Si_N(+2) + 2 h⁺ → Al_Si–Si_N(+4)", "binding_eV": {"HSE06": 3.56}}, {"reaction": "Al_Si(0) + Si_N(+2) → Al_Si–Si_N(+2)", "binding_eV": {"HSE06": 2.75, "PBE0": 2.76, "r2SCAN": 2.38, "r2SCAN_in_the_large_cell": 2.39}}, {"reaction": "Al_Si(-1) + Si_N(+1) → Al_Si–Si_N(0)", "binding_eV": {"HSE06": -0.04, "PBE0": -0.04, "r2SCAN": -0.09, "r2SCAN_in_the_large_cell": -0.1}}, {"reaction": "Al_Si(-1) + Si_N(-1) → Al_Si–Si_N(-2)", "binding_eV": {"HSE06": -1.01, "PBE0": -1.02, "r2SCAN": -1.03, "r2SCAN_in_the_large_cell": -1.09}}], "by_fermi_level_in_HSE06": [{"fermi_level": "the valence band's top", "reaction": "Al_Si(0) + Si_N(+2) → Al_Si–Si_N(+4) + 2 e⁻", "binding_eV": {"HSE06": 3.56}}, {"fermi_level": "mid-gap", "reaction": "Al_Si(-1) + Si_N(+1) → Al_Si–Si_N(0)", "binding_eV": {"HSE06": -0.04}}, {"fermi_level": "the conduction band's bottom", "reaction": "Al_Si(-1) + Si_N(-1) → Al_Si–Si_N(-2)", "binding_eV": {"HSE06": -1.01}}], "between_neutral_defects_in_HSE06": {"binding_eV": {"HSE06": 3.04}, "with_their_carriers_in_the_crystal": []}}, "stable_charges_in_HSE06": [4, 2, 0, -2], "charge_transition_levels": [{"transition": "(+4/+2)", "above_valence_band_eV": {"HSE06": 0.41, "PBE0": 0.79, "r2SCAN": -0.2, "r2SCAN_in_the_large_cell": -0.16}, "below_conduction_band_in_HSE06_eV": 5.37}, {"transition": "(+2/0)", "above_valence_band_eV": {"HSE06": 1.8, "PBE0": 2.18, "r2SCAN": 1.2, "r2SCAN_in_the_large_cell": 1.22}, "below_conduction_band_in_HSE06_eV": 3.97}, {"transition": "(0/-2)", "above_valence_band_eV": {"HSE06": 3.72, "PBE0": 4.1, "r2SCAN": 3.04, "r2SCAN_in_the_large_cell": 3.07}, "below_conduction_band_in_HSE06_eV": 2.06}], "levels_of_metastable_charges_between": [{"transition": "(+4/+3)", "above_valence_band_eV": {"HSE06": 0.61, "r2SCAN": -0.11}, "below_conduction_band_in_HSE06_eV": 5.16}, {"transition": "(+3/+2)", "above_valence_band_eV": {"HSE06": 0.21, "r2SCAN": -0.29}, "below_conduction_band_in_HSE06_eV": 5.57}, {"transition": "(+2/+1)", "above_valence_band_eV": {"HSE06": 1.86, "r2SCAN": 1.19}, "below_conduction_band_in_HSE06_eV": 3.92}, {"transition": "(+1/0)", "above_valence_band_eV": {"HSE06": 1.75, "r2SCAN": 1.22}, "below_conduction_band_in_HSE06_eV": 4.02}, {"transition": "(0/-1)", "above_valence_band_eV": {"HSE06": 3.97, "r2SCAN": 3.2}, "below_conduction_band_in_HSE06_eV": 1.8}, {"transition": "(-1/-2)", "above_valence_band_eV": {"HSE06": 3.47, "r2SCAN": 2.88}, "below_conduction_band_in_HSE06_eV": 2.31}], "parts_alone": {"Al_Si": {"stable_charges_in_HSE06": [0, -1], "charge_transition_levels": [{"transition": "(0/-1)", "above_valence_band_eV": {"HSE06": 0.59, "PBE0": 0.97, "r2SCAN": 0.18, "r2SCAN_in_the_large_cell": 0.17}, "below_conduction_band_in_HSE06_eV": 5.18}]}, "Si_N": {"stable_charges_in_HSE06": [2, 1, -1], "charge_transition_levels": [{"transition": "(+2/+1)", "above_valence_band_eV": {"HSE06": 0.22, "PBE0": 0.59, "r2SCAN": -0.24, "r2SCAN_in_the_large_cell": -0.23}, "below_conduction_band_in_HSE06_eV": 5.55}, {"transition": "(+1/-1)", "above_valence_band_eV": {"HSE06": 3.23, "PBE0": 3.62, "r2SCAN": 2.57, "r2SCAN_in_the_large_cell": 2.58}, "below_conduction_band_in_HSE06_eV": 2.54}], "levels_of_metastable_charges_between": [{"transition": "(+1/0)", "above_valence_band_eV": {"HSE06": 3.68, "PBE0": 4.06, "r2SCAN": 2.96, "r2SCAN_in_the_large_cell": 2.99}, "below_conduction_band_in_HSE06_eV": 2.1}, {"transition": "(0/-1)", "above_valence_band_eV": {"HSE06": 2.79, "PBE0": 3.18, "r2SCAN": 2.18, "r2SCAN_in_the_large_cell": 2.16}, "below_conduction_band_in_HSE06_eV": 2.99}]}}, "states": [{"method": "HSE06", "charge": 4, "stable_for_fermi_levels_eV": [0.0, 0.41], "net_spin_μB": 0, "structure": "One Si lies between the sites, with 3 N at 1.81 to 1.89 Å, 1 Si at 2.26 Å and 1 Al at 2.50 Å. One Al lies between the sites, with 4 N at 1.81 to 2.01 Å and 1 Si at 2.50 Å. A 4-fold site of Si is empty, 1.09 Å from the Si and 1.68 Å from the Al. A 3-fold site of N is empty, 1.45 Å from the Si and 3.41 Å from the Al. The two empty sites are 1.73 Å apart. Those two atoms are 2.50 Å apart.", "energy_eV": {"HSE06": -151.875}, "of_which_Kumagai_Oba_correction_eV": 3.499, "nearest_atoms": ["Si -0.12 -0.82 0.00", "Al 1.57 1.01 0.00", "N 0.92 -0.26 1.36", "N 0.92 -0.26 -1.36", "N 0.08 2.05 0.00", "N -0.05 -2.71 0.00", "Si -1.84 -2.30 0.00", "N 3.17 -0.20 0.00", "Si -3.38 0.94 0.00"], "next_state_found": {"method": "HSE06", "higher_by_eV": {"HSE06": 0.52}, "net_spin_μB": 0, "structure": "One Si lies between the sites, with 4 N at 1.65 to 1.80 Å and 1 Si at 2.44 Å. One Al lies between the sites, with 3 N at 2.02 to 2.07 Å and 1 Si at 2.55 Å. A 3-fold site of N is empty, 2.77 Å from the Si and 1.88 Å from the Al. A 4-fold site of Si is empty, 1.04 Å from the Si and 1.80 Å from the Al. The two empty sites are 1.73 Å apart. Those two atoms are 2.55 Å apart."}}, {"method": "HSE06", "charge": 3, "stable_for_fermi_levels_eV": null, "net_spin_μB": 1, "structure": "One Al lies 0.67 Å from a 4-fold site of Si, with 3 N at 1.99 to 2.11 Å and 2 Si at 2.41 to 2.54 Å. One Si lies between the sites, with 4 N at 1.86 to 2.08 Å and 1 Al at 2.41 Å. A 3-fold site of N is empty, 1.10 Å from the Al and 3.47 Å from the Si. Those two atoms are 2.40 Å apart. Its largest moments, in μB, are 0.58 on Si, 0.12 on N and 0.11 on N.", "energy_eV": {"HSE06": -151.263}, "of_which_Kumagai_Oba_correction_eV": 2.021}, {"method": "HSE06", "charge": 2, "stable_for_fermi_levels_eV": [0.41, 1.8], "net_spin_μB": 0, "structure": "One Al lies between the sites, with 4 N at 1.79 to 2.06 Å. One Si lies 0.87 Å from a 3-fold site of N, with 2 N at 1.91 to 1.96 Å and 2 Si at 2.25 to 2.34 Å. A 4-fold site of Si is empty, 1.35 Å from the Al and 1.51 Å from the Si. Those two atoms are 2.78 Å apart.", "energy_eV": {"HSE06": -151.056}, "of_which_Kumagai_Oba_correction_eV": 0.95, "nearest_atoms": ["Al -1.11 0.74 -0.31", "Si 1.13 -0.69 0.52", "N 0.05 0.80 1.20", "N -0.07 0.97 -1.76", "N -1.60 -1.00 -0.22", "N 1.36 -1.09 2.37", "N -1.12 2.80 -0.21", "Si 3.20 -0.18 -0.17", "Si 1.05 -2.92 -0.18"], "next_state_found": {"method": "HSE06", "higher_by_eV": {"HSE06": 0.38}, "net_spin_μB": 0, "structure": "One Al lies between the sites, with 4 N at 1.81 to 1.99 Å. Of the host's other atoms, these have drawn together: N–Si from 2.84 to 2.02 Å and N–Si from 2.84 to 2.02 Å. Of the host's other atoms, these have drawn apart: Si–Si from 1.73 to 2.41 Å and Si–Si from 1.73 to 2.28 Å."}}, {"method": "HSE06", "charge": 1, "stable_for_fermi_levels_eV": null, "net_spin_μB": 1, "structure": "One Al lies 0.79 Å from a 4-fold site of Si, with 3 N at 1.77 to 1.79 Å and 1 Si at 2.49 Å. One Si lies 0.63 Å from a 3-fold site of N, with 1 N at 1.91 Å, 2 Si at 2.21 Å and 1 Al at 2.49 Å. Those two atoms are 2.49 Å apart. Its largest moments, in μB, are 0.47 on Si, 0.10 on Al and 0.10 on N.", "energy_eV": {"HSE06": -149.201}, "of_which_Kumagai_Oba_correction_eV": 0.269}, {"method": "HSE06", "charge": 0, "stable_for_fermi_levels_eV": [1.8, 3.72], "net_spin_μB": 0, "structure": "One Si lies 0.59 Å from a 3-fold site of N, with 1 N at 1.96 Å, 2 Si at 2.17 to 2.18 Å and 1 Al at 2.26 Å. One Al lies 0.52 Å from a 4-fold site of Si, with 3 N at 1.79 to 1.81 Å and 1 Si at 2.26 Å. Those two atoms are 2.26 Å apart.", "energy_eV": {"HSE06": -147.451}, "of_which_Kumagai_Oba_correction_eV": 0, "nearest_atoms": ["Si 0.88 -0.65 0.29", "Al -0.88 0.65 -0.29", "N -2.11 -0.65 -0.32", "N -0.56 1.44 -1.87", "N -0.68 1.51 1.30", "N 0.94 -0.68 2.25", "Si 0.75 -2.74 -0.26", "Si 2.82 0.18 -0.26"], "next_state_found": {"method": "HSE06", "higher_by_eV": {"HSE06": 0.89}, "net_spin_μB": 0, "structure": "One Si lies between the sites, with 3 Si at 2.28 to 2.89 Å, 4 N at 2.51 to 2.77 Å and 1 Al at 2.71 Å. One Al lies 0.96 Å from a 4-fold site of Si, with 4 N at 1.76 to 1.98 Å and 1 Si at 2.48 Å. A 3-fold site of N is empty, 1.30 Å from the Si and 2.69 Å from the Al. Those two atoms are 2.71 Å apart."}}, {"method": "HSE06", "charge": -1, "stable_for_fermi_levels_eV": null, "net_spin_μB": 1, "structure": "One Si lies between the sites, with 2 Si at 2.21 Å, 1 Al at 2.40 Å and 4 N at 2.76 to 2.82 Å. One Al lies 0.72 Å from a 4-fold site of Si, with 4 N at 1.78 to 2.25 Å and 1 Si at 2.40 Å. A 3-fold site of N is empty, 1.10 Å from the Si and 2.45 Å from the Al. Those two atoms are 2.40 Å apart. Its largest moments, in μB, are 0.44 on Si and 0.16 on Al.", "energy_eV": {"HSE06": -143.479}, "of_which_Kumagai_Oba_correction_eV": 0.149}, {"method": "HSE06", "charge": -2, "stable_for_fermi_levels_eV": [3.72, 5.78], "net_spin_μB": 0, "structure": "One Si lies between the sites, with 3 Si at 2.17 to 2.63 Å and 1 Al at 2.25 Å. One Al lies 0.39 Å from a 4-fold site of Si, with 3 N at 1.80 to 1.87 Å and 1 Si at 2.25 Å. A 3-fold site of N is empty, 1.14 Å from the Si and 2.13 Å from the Al. Those two atoms are 2.25 Å apart.", "energy_eV": {"HSE06": -140.012}, "of_which_Kumagai_Oba_correction_eV": 0.693, "nearest_atoms": ["Si 0.70 0.65 0.00", "Al -0.25 -1.39 0.00", "N -2.01 -1.78 -0.01", "Si -0.41 1.72 -1.53", "Si -0.41 1.72 1.53", "N 0.56 -1.75 -1.65", "N 0.56 -1.75 1.64"], "next_state_found": {"method": "HSE06", "higher_by_eV": {"HSE06": 0.25}, "net_spin_μB": 0, "structure": "One Si lies between the sites, with 2 Si at 2.13 to 2.17 Å and 1 Al at 2.27 Å. One Al lies on a 4-fold site of Si, with 3 N at 1.84 to 1.87 Å and 1 Si at 2.27 Å. A 3-fold site of N is empty, 1.26 Å from the Si and 1.80 Å from the Al. Those two atoms are 2.27 Å apart."}}, {"method": "HSE06", "charge": -3, "stable_for_fermi_levels_eV": null, "net_spin_μB": 1, "structure": "One Si lies between the sites, with 3 Si at 2.19 to 2.36 Å, 1 Al at 2.29 Å and 2 N at 2.76 Å. One Al lies on a 4-fold site of Si, with 3 N at 1.82 to 1.90 Å and 1 Si at 2.29 Å. A 3-fold site of N is empty, 1.37 Å from the Si and 1.87 Å from the Al. Those two atoms are 2.29 Å apart. Its largest moments, in μB, are 0.19 on Al and 0.15 on Si.", "energy_eV": {"HSE06": -133.605}, "of_which_Kumagai_Oba_correction_eV": 1.623}, {"method": "HSE06", "charge": -4, "stable_for_fermi_levels_eV": null, "net_spin_μB": 0, "structure": "One Si lies between the sites, with 2 Si at 2.14 to 2.19 Å, 1 Al at 2.31 Å and 1 N at 2.72 Å. One Al lies on a 4-fold site of Si, with 3 N at 1.86 to 1.88 Å and 1 Si at 2.31 Å. A 3-fold site of N is empty, 1.19 Å from the Si and 1.71 Å from the Al. Those two atoms are 2.31 Å apart. Of the host's other atoms, these have drawn together: Si–Si from 2.91 to 2.28 Å and N–Si from 3.11 to 1.87 Å. Of the host's other atoms, these have drawn apart: Si–N from 1.74 to 2.43 Å.", "energy_eV": {"HSE06": -128.016}, "of_which_Kumagai_Oba_correction_eV": 2.808}], "search": {"charges_tried": [-4, -3, -2, -1, 0, 1, 2, 3, 4, 5, 6], "r2SCAN_relaxations_in_the_small_cell": 582, "r2SCAN_relaxations_in_the_main_cell": 73, "HSE06_relaxations": 36}, "host_crystal": {"lattice": "relaxed in r²SCAN", "primitive_cell_Å": ["0.0000 0.0000 -2.9056", "3.8027 -6.5865 0.0000", "-7.6055 0.0000 0.0000"], "atoms_Å": ["Si -4.0126 -3.9121 -2.1792", "Si 0.2099 -2.6744 -0.7264", "Si 1.3817 -5.4311 -0.7264", "Si -5.1844 -1.1554 -2.1792", "Si -2.2112 -1.5190 -2.1792", "Si -1.5916 -5.0676 -0.7264", "N -3.8027 -2.1955 -2.1792", "N 0.0000 -4.3910 -0.7264", "N -2.4278 -4.6168 -2.1792", "N -1.3750 -1.9697 -0.7264", "N -4.8211 -4.4109 -0.7264", "N 1.0184 -2.1756 -2.1792", "N 1.4094 -6.3806 -2.1792", "N -5.2121 -0.2059 -0.7264"], "static_permittivity_in_r2SCAN_xx_yy_zz": [7.7, 7.7, 7.7], "supercells": {"small": {"atoms": 84, "nearest_image_Å": 9.6}, "main": {"atoms": 168, "nearest_image_Å": 13.2, "matrix": [[0, 2, 1], [0, 1, -1], [-4, -1, 0]], "k_point": [0.105, -0.188, -0.292]}, "large": {"atoms": 336, "nearest_image_Å": 16.3}}}, "notes_on_the_results": {"notes_with_values_in_HSE06_unless_they_name_another_method": ["Al_Si–Si_N(+4) has a charge correction of 3.5 eV, so its energy is less sure.", "As the cell gives it, Si_N would also take the charge -3 within 0.3 eV of the conduction band. That isn't counted, as those electrons may be the host's own, and so may those of any level as near to that band.", "Si_N(-5) has a state in which atoms of the host have left their sites to take the further electrons, which isn't counted. It would lie under the more positive charges for a Fermi level above 5.75 eV.", "Si_N(+3) has a state in which atoms of the host have joined or left their sites to take the further holes, which isn't counted. It would lie under the less positive charges for a Fermi level below 0.23 eV."]}, "run_times": ["search of many r²SCAN relaxations, four at a time, in the small cell, 15 runs (84 atoms): 493 to 964 s each on 16 vCPUs (AMD EPYC).", "r²SCAN relaxation, in the main cell, 74 runs: 35 to 213 s each on 8 vCPUs (AMD EPYC, Intel Xeon).", "HSE06 band edges, in the primitive cell (14 atoms): 13 s on 32 vCPUs (AMD EPYC).", "r²SCAN band edges, in the primitive cell, 2 runs (14 atoms): 4 to 16 s each on 32 vCPUs (AMD EPYC).", "HSE06 relaxation, in the main cell, 37 runs: 5 to 14 s each on one H100.", "r²SCAN relaxation, in the large cell: 35 s on 32 vCPUs (AMD EPYC).", "r²SCAN relaxation, in the large cell, 4 runs: 5 to 6 s each on one H100.", "PBE0 relaxation, in the main cell, 5 runs: 5 s each on one H100.", "PBE0 band edges, in the primitive cell (14 atoms): 11 s on 32 vCPUs (AMD EPYC)."]}